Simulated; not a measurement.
{"formula": "Ag3NSeO3", "space_group": "R3c", "property": "surface energy and band edges", "of": {"face": "(1 0 -1 1)", "terminations": ["half a plane of O, with AgNO at 0.97 Å beneath it as cut", "half a plane of O, with O at 0.38 Å and Ag at 1.05 Å beneath it as cut"]}, "method": {"name": "r²SCAN on a slab, with HSE06 for the band edges that are marked so", "program": "dft", "known_error": "In our tests on ten faces, ionisation energies were on average 0.4 eV off in HSE06 and 0.8 in r²SCAN, and up to 1.1 and 1.7 too low (MgO), and seven faces' affinities 0.3 and 0.4 eV off on average, and up to 0.9 and 1.2; the surface energy is untested."}, "notes": ["The band edges are the crystal's own, and leave out the face's states in the gap, which either side may hold.", "The cut leaves half of one plane on each side, and a face that ends in a whole plane can have very different values.", "The slab's two sides differ, so its energy and stress are their means, and any pair of numbers is in the order of the terminations.", "The slab is bare and stoichiometric. A learned potential (PET-OMat) chose its cut and starting positions, from which r²SCAN relaxed it, with its middle held. A reconstruction may have been missed.", "The remaining notes are on the crystal's structure and ground state.", "r²SCAN puts Cu's and Ag's filled d levels too high, so such a compound's gap is typically 0.8 to 1.5 eV too narrow, and can close."], "caution": "Some of these results are doubtful; see the notes after them.", "values": {"mean_surface_energy_J_per_m2": 0.63, "ionisation_energy_eV": [6.2, 5.69], "electron_affinity_eV": [5.26, 4.75], "ionisation_energy_hse06_eV": [6.44, 6.39], "electron_affinity_hse06_eV": [4.58, 4.54], "empty_surface_states_below_conduction_bottom_eV": 0.74, "mean_tensile_surface_stress_averaged_over_directions_N_per_m": 0.4, "outer_atoms_move_out_from_slab_middle_A": [{"O": -0.56}, {"O": -0.18}]}, "structure": {"cell": {"a": 8.462, "c": 11.555}, "sites": [["Ag", "18b", 0.0609, 0.2614, 0], ["N", "6a", 0, 0, 0.068], ["Se", "6a", 0, 0, 0.2174], ["O", "18b", 0.0733, 0.2086, 0.2726]], "relaxed_in": "r²SCAN", "starting_structure": "a measured one from the Crystallography Open Database", "slab": {"atoms": 96, "thickness_A": 18.6, "surface_cell": {"a": 8.46, "b": 9.12, "gamma": 90.0}}}, "ground_state": {"method": "r²SCAN", "program": "dft", "energy_above_hull_meV_per_atom": 327, "magnetic_order": "none"}, "notes_on_the_results": {"notes": ["Relaxing moves Ag atoms by up to 1.1 Å, so the values are of a face that has rearranged, and may no longer end as it was cut.", "The slab has a gap of at most 0.2 eV, because its faces have states of their own or charge passes between them. Moments or a larger reconstruction could widen the gap and lower the energy.", "The cut breaks 2.6 Ag–N (2.15 Å), 1.3 Ag–O (2.18 Å) and 1.3 Se–O (1.68 Å) bonds per nm², besides 10.4 Ag–O (2.78 to 2.79 Å) and 2.6 Ag–Ag (3.13 Å) contacts, for the two new faces together.", "Another cut of this face, which the learned potential puts about as low or lower, wasn't calculated to the end or failed a check."]}, "run_times": {"this_property": ["The learned potential PET-OMat, first guess at the structure, which DFT may not use (16 atoms): 18 s on 4 vCPUs (AMD EPYC).", "The learned potential PET-OMat, screening and relaxations of candidate slabs, 3 runs (at most 128 atoms): from 2.3 min (1 face) to 10 min (12 faces) on 16 vCPUs, summing to 16 min.", "r²SCAN single point, 21 runs: from 19 s (48 atoms, 6 k-points, cell with vacuum) to 17 min (160 atoms, 28 k-points, cell with vacuum) on 16 vCPUs, summing to 78 min.", "r²SCAN single point, 3 runs (16 atoms): from 39 s (144 k-points) to 43 s (150 k-points) on 4 vCPUs (AMD EPYC), summing to 2.0 min.", "r²SCAN relaxation in a fixed cell, 8 runs (cell with vacuum): from 97 s (48 atoms, 12 k-points, 9 steps) to 20 min (160 atoms, 15 k-points, 10 steps) on 16 vCPUs, summing to 53 min.", "r²SCAN single point, 2 runs (cell with vacuum): 75 s (96 atoms, 6 k-points) and 14 min (160 atoms, 28 k-points) on 16 vCPUs (AMD EPYC).", "r²SCAN single point with band energies (160 atoms, 28 k-points, bands at 17 k-points, cell with vacuum): 19 min on 16 vCPUs (AMD EPYC).", "HSE06 single point (16 atoms, 80 k-points): 49 s on 16 vCPUs (AMD EPYC).", "r²SCAN single point with band energies, 2 runs (16 atoms, bands at 1 k-point): 17 s (80 k-points) and 18 s (108 k-points) on 4 vCPUs (AMD EPYC).", "r²SCAN single point with band energies, 2 runs (bands at 17 k-points, cell with vacuum): 3.2 min (80 atoms, 20 k-points) and 8.3 min (96 atoms, 42 k-points) on 16 vCPUs (AMD EPYC).", "HSE06 single point (96 atoms, 6 k-points, cell with vacuum): 13 min on 32 vCPUs (Intel Xeon).", "HSE06 single point (64 atoms, 9 k-points, cell with vacuum): 9.2 min on 16 vCPUs (AMD EPYC).", "HSE06 single point (48 atoms, 6 k-points, cell with vacuum): 20 min on 16 vCPUs (AMD EPYC).", "Together these used 66 vCPU-hours.", "These runs were for 5 cuts of its faces together."]}}